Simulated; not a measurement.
{"formula": "V3OF11", "space_group": "P1", "property": "effective masses", "method": {"name": "r²SCAN+U+rVV10 without spin–orbit coupling or phonons, as the bare bands' conductivity masses, averaged over each edge's carriers at 300 K", "program": "The DFT code and BoltzTraP2 26.3.1"}, "notes": ["A carrier's mass is the harmonic mean over directions.", "The distance to the next band is the least at one k-point, among the states within 0.1 eV of the edge.", "A density-of-states mass is that of one band with both spins which would hold as many carriers.", "The moments are held in their order, which a real crystal may have lost at 300 K. Another order, even of nearly the same energy, can halve or double a heavy mass.", "Values are capped at 50 mₑ. A heavier mass is only rough, and the interpolation's noise can make it far too light.", "These masses can depend strongly on the U, and with the same U two codes differed by a quarter in one of our tests. Real carriers in such a crystal may hop as small polarons, which are left out.", "Coordinates of k are in the reciprocal axes of the conventional cell.", "The remaining notes are on the crystal's structure and ground state.", "In our tests on five chlorides and bromides, the gap in r²SCAN with a U was up to 1.5 eV too narrow. We have tested no fluoride, whose gap may be several eV too narrow.", "r²SCAN+U+rVV10 can choose the wrong magnetic order, or give one to a crystal that really has none.", "A U can give moments to a compound with one d electron that really has none, as it does the metal SrVO₃, and VO₂, whose ions really pair."], "caution": "Some of these results are doubtful; see the notes after them.", "values": {"electron_mass_mₑ": 11, "electron_masses_by_direction_mₑ": {"along b": 3.9, "at 26° from [101]": "over 50", "at 6° from [10−1]": "over 50"}, "electron_mass_within_layers_mₑ": 7.3, "electron_density_of_states_mass_mₑ": 10, "effective_density_of_conduction_states_at_300_K_per_cm3": 8e+20, "conduction_bottom_at": "zone-boundary point k = (0, 0, 0.5)", "distance_to_the_next_conduction_band_of_its_spin_eV": 0.18, "distance_to_the_conduction_bottom_of_the_other_spin_eV": 0.32, "hole_mass_mₑ": "over 50", "hole_masses_by_direction_mₑ": {"at 20° from [01−1]": 44, "at 17° from [1−10]": "over 50", "at 24° from [110]": "over 50"}, "hole_mass_within_layers_mₑ": "over 50", "hole_density_of_states_mass_mₑ": 18, "effective_density_of_valence_states_at_300_K_per_cm3": 2e+21, "valence_top_at": "zone-boundary point k = (0.5, 0.5, −0.5)", "distance_to_the_next_valence_band_of_its_spin_eV": 0.24, "distance_to_the_valence_top_of_the_other_spin_eV": 2.22}, "structure": {"cell": {"a": 4.86, "b": 5.404, "c": 7.503, "alpha": 99.9, "beta": 111.97, "gamma": 91.61}, "sites": [["V", "1a", 0, 0, 0], ["V", "1a", 0.0472, 0.194, 0.6479], ["V", "1a", 0.5, 0.5625, 0.3033], ["O", "1a", 0.2978, 0.3128, 0.1614], ["F", "1a", -0.2108, 0.4089, 0.4809], ["F", "1a", 0.2769, 0.8055, 0.1664], ["F", "1a", 0.338, 0.6412, 0.4724], ["F", "1a", 0.2488, -0.0006, 0.8412], ["F", "1a", 0.2369, 0.4663, 0.8094], ["F", "1a", 0.264, 0.1435, 0.5076], ["F", "1a", 0.7834, 0.9245, 0.5003], ["F", "1a", 0.8197, 0.0938, 0.1528], ["F", "1a", 0.7515, 0.6126, 0.1946], ["F", "1a", 0.8011, 0.7283, 0.8447], ["F", "1a", 0.7984, 0.198, 0.8195]], "relaxed_in": "r²SCAN+U+rVV10 (U = 1 eV on V)", "starting_structure": "a calculated one from the Materials Project"}, "ground_state": {"method": "r²SCAN+U+rVV10", "program": "dft", "energy_above_hull_meV_per_atom": 35, "magnetic_order": "ferromagnetic", "kind_of_order_is_decided_in_this_method": false}, "notes_on_the_results": {"notes": ["Electrons, whose edge lies at the zone-boundary point k = (0, 0, 0.5): 3.86 mₑ along b, 67 at 26° from [101] and 1100 at 6° from [10−1], with a harmonic mean of 10.9. Within the layers the mass runs from 3.86 mₑ along b to 79 at 16° from the normal to the ab plane, with a harmonic mean of 7.35, or 7.16 with the heavier counted as 50. Their density-of-states mass, that of one band with both spins which would hold as many carriers as all their valleys do, is 10.1 mₑ. At the edge's own wavevector, the next band of its spin lies 0.30 eV higher. Among the states within 0.1 eV of the edge, that vertical distance falls to about 0.18 eV. The other spin's edge lies about 0.32 eV higher.", "Holes, whose edge lies at the zone-boundary point k = (0.5, 0.5, −0.5): 44.3 mₑ at 20° from [01−1], 140 at 17° from [1−10] and 280 at 24° from [110], with a harmonic mean of 91. Within the layers the mass runs from 48.2 mₑ at 12° from [1−11] to 210 at 20° from the normal to the ac plane, with a harmonic mean of 79, or 49.1 with the heavier counted as 50. Their density-of-states mass, that of one band with both spins which would hold as many carriers as all their valleys do, is 18.3 mₑ. At the edge's own wavevector, the next band of its spin lies 0.32 eV lower. Among the states within 0.1 eV of the edge, that vertical distance falls to about 0.24 eV. The other spin's edge lies about 2.22 eV lower.", "The gap of these bands, 1.19 eV, is well under HSE06's, 2.95, but HSE06 can overstate the gaps of such compounds, so either may be the nearer.", "The remaining notes are on the crystal's structure and ground state.", "The crystal's relaxation moved far from the starting structure.", "Another structure of this formula, one from the Materials Project in space group Pc, lies 33 meV per atom below the crystal.", "The magnetic order is undecided, since the lowest states are too close to rank with confidence."], "on_the_method": {"known_error": "We have no test on magnets or on bands as narrow as its electrons' and holes', whose masses depend strongly on the functional and the U, and whose real carriers often hop as small polarons."}}, "run_times": {"this_property": ["r²SCAN+U+rVV10 single point with band energies, 4 runs (15 atoms, 256 k-points, spin-polarised): from 58 s (bands at 302 k-points) to 2.5 min (bands at 320 k-points) on 16 vCPUs (Intel Xeon), summing to 6.7 min.", "BoltzTraP2, band interpolation and Boltzmann transport (15 atoms, 7 bands, 424 irreducible k-points): 6 s on 4 vCPUs (AMD EPYC).", "Together these used 1.8 vCPU-hours."]}}